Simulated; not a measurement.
{"material": "P6₃mc AlN(10-10) on Im-3m Mo(110)", "what": "A dielectric film's permittivity, and the inverse capacitance of its ideal interface, calculated in r²SCAN+rVV10", "check_against_measurements": "The interface capacitance from this method failed its check against measurements, so it is only an ideal, abrupt interface's and shouldn't be taken for a real device's. On six measured capacitors it did worse than guessing, being about 60 m²/F too low for two of amorphous Al₂O₃, for which sapphire stood in, and from 7 too low to 9 too high for the others. The permittivities were far better than guessing, but also missed the bars that were set beforehand: the static one through a few crystals with soft modes, and the electronic one narrowly.", "cell": {"method": "Both lattices are from r²SCAN+rVV10 in VASP, and the electrode is strained to fit the film. This is the pair's smallest fit, whose faces needn't be those that would grow. The learned potential PET-MAD, with D3's dispersion, relaxed 32 placings and chose the endings and how the two lie. r²SCAN+rVV10 in our DFT code then relaxed the stack to 0.01 eV/Å, within any symmetry that it nearly had, and with the electrode's last 3 Å held where that potential left it. The DFT runs have no spin. It wasn't searched for unstable modes, and nothing tests whether the two would react.", "film": {"bulk_lattice_lengths_A": [3.102, 3.102, 4.972], "atoms": 128, "thickness_between_outer_atoms_A": 19.8, "plane_at_the_interface_before_relaxing": "4 Al and 4 N"}, "electrode": {"bulk_lattice_lengths_A": [3.149, 3.149, 3.149], "atoms": 45, "thickness_between_outer_atoms_A": 9.1, "plane_at_the_interface_before_relaxing": "9 Mo", "strain_in_the_plane": "+2.8% and −4.9%"}, "shortest_distance_across": "2.10 Å, from the electrode's Mo to the film's N"}, "definitions": "The permittivity is along the film's normal. For a film of thickness t, 1/C per area is t/(ε ε₀) plus this one interface's inverse capacitance, and a capacitor's other interface adds its own. t counts from where the film would begin if all its atoms had the density of its middle, and each Å by which that plane is moved into the film adds 11.29/ε m²/F. A negative value only means that the film acts thinner than t. The added oxide thickness is the same quantity in Å of SiO₂. The electrode's imperfect screening is included. A small part of that, the Fermi level's rise within its bands, was worked out from its levels outside the program. Here t counts from 1.11 Å above the electrode's highest atom. Our DFT code's own output counts t from the input's dielectric_boundary, midway between the two sides, and lacks that small part, so it prints another value.", "with_relaxed_ions": {"method": "r²SCAN+rVV10, on 8×2 k-points with 0.15 eV of Gaussian smearing. A charged sheet over the film draws in 3×10¹² electrons per cm², and the values come from a straight line through the potential's change in the film. The ions relax in its field, at 0 K, with the film free along its normal and in shear but clamped in its plane. Constant forces cancel those that the first relaxation left.", "program": "Our DFT code (PAW, 500 eV)", "known_error": "The permittivity was a median of 4% from measurements at room temperature, on 39 crystals, but four of the five measured above 30 came out 18 to 110% too high. The inverse capacitance failed its check, and in trials on about 40 stacks a thicker film, a tighter relaxation or an electrode's finer k-mesh moved it by up to 0.8 m²/F, but for one that then fell into another structure.", "errors_from_the_lines_bend_and_any_leak_alone": {"permittivity": 0.07, "inverse_capacitance_m2_per_F": 0.1}, "static_permittivity": 7.88, "inverse_interface_capacitance_m2_per_F": -1.2, "added_oxide_thickness_A": -0.4}, "with_frozen_ions": {"method": "r²SCAN+rVV10, on 8×2 k-points with 0.15 eV of Gaussian smearing. A charged sheet over the film draws in 3×10¹² electrons per cm², and the values come from a straight line through the potential's change in the film. The ions are frozen.", "program": "Our DFT code (PAW, 500 eV)", "known_error": "The permittivity was 5% too high on average, against 36 measured crystals. This inverse capacitance wasn't compared with measurements. A k-mesh twice as fine moved it by up to 0.3 m²/F on ten electrodes. VASP repeated it within 0.5 on five of the six stacks that had a value in both codes.", "errors_from_the_lines_bend_and_any_leak_alone": {"permittivity": 0.02, "inverse_capacitance_m2_per_F": 0.1}, "electronic_permittivity": 4.2, "inverse_interface_capacitance_m2_per_F": -1.5, "added_oxide_thickness_A": -0.5}, "bulk_crystal": {"method": "The dielectric response of the film's bulk crystal in r²SCAN+rVV10, along the film's normal, at 0 K and in a fixed cell", "program": "our DFT code", "known_error": "Against measurements, the electronic value was 5% too high on average (41 crystals). The static one was a median of 5% off (43), but up to 60% too high where a mode is soft, and over three times too high in rutile.", "pressure_at_this_lattice_GPa": 0.3, "static_permittivity": 7.74, "electronic_permittivity": 4.19}, "structure": {"about": "As relaxed above. The first 128 atoms are the film's.", "cell_in_the_plane_A": [[3.102, 0.0], [0.0, 19.887]], "symbols": "Al N Al N Al N Al N Al N Al N Al N Al N Al N Al N Al N Al N Al N Al N Al N Al N Al N Al N Al N Al N Al N Al N Al N Al N Al N Al N Al N Al N Al N Al N Al N Al N Al N Al N Al N Al N Al N Al N Al N Al N Al N Al N Al N Al N Al N Al N Al N Al N Al N Al N Al N Al N Al N Al N Al N Al N Al N Al N Al N Al N Al N Al N Al N Al N Mo Mo Mo Mo Mo Mo Mo Mo Mo Mo Mo Mo Mo Mo Mo Mo Mo Mo Mo Mo Mo Mo Mo Mo Mo Mo Mo Mo Mo Mo Mo Mo Mo Mo Mo Mo Mo Mo Mo Mo Mo Mo Mo Mo Mo", "positions_A": "1.54 4.86 36.56; 1.54 3.11 36.76; 3.09 2.53 36.00; 3.09 0.63 35.92; 3.09 4.97 34.08; 3.09 3.09 34.12; 1.54 2.51 33.24; 1.54 0.61 33.23; 1.54 4.99 31.43; 1.54 3.09 31.44; -0.01 2.50 30.54; -0.01 0.60 30.54; 3.09 4.99 28.75; 3.09 3.09 28.75; 1.54 2.50 27.86; 1.54 0.60 27.85; 1.54 4.99 26.06; 1.54 3.09 26.07; -0.01 2.50 25.17; -0.01 0.60 25.17; 3.09 4.99 23.38; 3.09 3.09 23.39; 1.54 2.50 22.50; 1.53 0.60 22.48; 1.55 4.99 20.70; 1.54 3.09 20.72; 3.09 2.49 19.83; 3.08 0.60 19.80; 0.01 4.98 18.01; 3.09 3.10 18.06; 1.54 2.56 17.14; 1.51 0.66 17.15; 1.54 9.84 36.56; 1.54 8.09 36.76; 3.09 7.50 35.99; 3.09 5.60 35.92; 3.09 9.95 34.08; 3.09 8.06 34.12; 1.54 7.48 33.24; 1.54 5.58 33.22; 1.54 9.96 31.42; 1.54 8.06 31.43; -0.01 7.48 30.54; -0.01 5.58 30.54; 3.09 9.96 28.73; 3.09 8.06 28.74; 1.54 7.48 27.85; 1.54 5.58 27.85; 1.54 9.96 26.04; 1.54 8.07 26.05; -0.01 7.48 25.16; -0.01 5.58 25.17; 3.09 9.96 23.34; 3.10 8.07 23.37; 1.55 7.48 22.47; 1.54 5.58 22.49; 1.54 9.96 20.62; 1.55 8.07 20.68; 0.00 7.47 19.80; 0.00 5.58 19.81; 3.10 9.95 17.87; 0.02 8.06 18.01; 1.58 7.44 17.10; 1.57 5.55 17.16; 1.54 14.80 36.56; 1.54 13.06 36.75; 3.09 12.47 35.99; 3.09 10.57 35.91; 3.09 14.92 34.08; 3.09 13.03 34.11; 1.54 12.45 33.23; 1.54 10.55 33.22; 1.54 14.93 31.42; 1.54 13.03 31.43; -0.01 12.45 30.53; -0.01 10.55 30.53; 3.09 14.93 28.73; 3.09 13.03 28.74; 1.54 12.45 27.84; 1.54 10.55 27.83; 1.54 14.93 26.04; 1.54 13.03 26.05; -0.01 12.45 25.15; -0.01 10.55 25.14; 3.09 14.93 23.34; 3.09 13.03 23.36; 1.54 12.45 22.46; 1.54 10.55 22.43; 1.53 14.94 20.63; 1.55 13.04 20.67; 0.00 12.44 19.79; 3.09 10.54 19.70; -0.02 14.95 17.89; 0.03 13.06 18.03; 1.60 12.48 17.12; 1.53 10.56 16.94; 1.54 19.78 36.56; 1.54 18.03 36.76; 3.09 17.44 35.99; 3.09 15.54 35.91; 3.09 19.89 34.08; 3.09 18.00 34.12; 1.54 17.43 33.24; 1.54 15.52 33.22; 1.54 19.90 31.43; 1.54 18.00 31.43; -0.01 17.42 30.54; -0.01 15.52 30.53; 3.09 19.90 28.75; 3.09 18.00 28.74; 1.54 17.41 27.85; 1.54 15.52 27.84; 1.54 19.90 26.06; 1.54 18.00 26.05; -0.02 17.41 25.16; -0.01 15.52 25.14; 3.09 19.90 23.38; 3.08 18.00 23.37; 1.53 17.41 22.47; 1.54 15.52 22.44; 1.53 19.90 20.69; 1.53 18.00 20.68; 3.08 17.42 19.78; 3.08 15.53 19.72; 3.07 0.06 17.99; 3.08 18.05 18.00; 1.54 17.46 17.09; 1.52 15.53 16.98; 0.62 11.78 6.00; 2.17 11.79 8.15; 0.60 11.78 10.39; 2.13 11.76 12.64; 0.58 11.76 14.77; 0.97 16.20 6.00; 2.52 16.20 8.15; 0.98 16.22 10.40; 2.54 16.22 12.62; 1.05 16.16 14.82; 2.35 13.99 6.00; 0.80 13.99 8.15; 2.34 14.00 10.40; 0.79 14.00 12.64; 2.31 13.96 14.82; 1.31 0.74 6.00; 2.86 0.74 8.15; 1.33 0.75 10.41; 2.90 0.76 12.64; 1.42 0.72 15.05; 2.69 18.41 6.00; 1.14 18.41 8.15; 2.72 18.43 10.39; 1.20 18.46 12.65; 2.87 18.42 14.77; 1.66 5.15 6.00; 0.11 5.16 8.15; 1.65 5.14 10.40; 0.09 5.15 12.61; 1.61 5.20 15.08; 3.04 2.95 6.00; 1.48 2.95 8.15; 3.04 2.95 10.39; 1.51 2.96 12.66; 3.08 3.01 14.77; 2.00 9.57 6.00; 0.45 9.58 8.15; 1.98 9.57 10.39; 0.41 9.56 12.61; 1.87 9.57 14.89; 0.28 7.36 6.00; 1.83 7.37 8.15; 0.26 7.36 10.38; 1.78 7.33 12.60; 0.16 7.40 14.69"}, "run_times": ["structure search with the learned potential PET-MAD and D3 (173 atoms): 280 s on 16 vCPUs (AMD EPYC).", "r²SCAN+rVV10 relaxation of the stack in our DFT code (173 atoms): 371 s on 32 vCPUs (AMD EPYC).", "r²SCAN+rVV10 gating of the stack with frozen ions in our DFT code (173 atoms): 578 s on 32 vCPUs (AMD EPYC).", "r²SCAN+rVV10 gating of the stack with relaxed ions in our DFT code (173 atoms): 2,821 s on 60 vCPUs (Intel Xeon).", "r²SCAN+rVV10 dielectric response of the bulk crystal in our DFT code (4 atoms): 18 s on 16 vCPUs (AMD EPYC)."]}